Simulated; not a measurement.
{"formula": "NaLi2Bi3S6", "space_group": "C2/m", "property": "spin–orbit splittings at the band edges", "method": {"name": "r²SCAN with spin–orbit coupling", "program": "dft", "known_error": "In our tests on 11 semiconductors with no atom heavier than tellurium, r²SCAN's split-off energies were typically 5% under the measured ones (in Carrier and Wei, arXiv:cond-mat/0403409), while its gaps are usually too narrow, and its spin splittings have had only one test against measurement (Sakano et al., arXiv:1205.3005)."}, "notes": ["The bands, and so the gap, were made self-consistent with spin–orbit coupling, with no atom moved.", "The crystal has an inversion, which with time reversal keeps every level twofold, so no band's spins are split.", "Coordinates of k are in the reciprocal axes of the conventional cell.", "The remaining notes are on the crystal's structure and ground state.", "Without spin–orbit coupling, the gap in r²SCAN of a compound of Pb, Bi or Po can be far wider than the real one, as it is in PbTe and Bi₂Te₃.", "With spin–orbit coupling a gap in r²SCAN is usually too narrow, so it needn't be nearer the real one than the gap without."], "values": {"r²SCAN_gap_without_the_coupling_eV": 1.79, "r²SCAN_gap_with_the_coupling_eV": 1.13, "valence_top_at": "near k = (0.75, 0.01, 0.4)", "conduction_bottom_at": "zone-boundary point k = (1, 0, −0.5)", "valence_spin_splitting_meV": 0, "valence_spin_splitting_coefficient_α_eV_Å": 0, "conduction_spin_splitting_meV": 0, "conduction_spin_splitting_coefficient_α_eV_Å": 0}, "structure": {"cell": {"a": 17.255, "b": 4.001, "c": 7.978, "beta": 102.6}, "sites": [["Na", "2a", 0, 0, 0], ["Li", "4i", 0.3353, 0, 0.6761], ["Bi", "2c", 0, 0, 0.5], ["Bi", "4i", 0.3322, 0, 0.1693], ["S", "4i", 0.17, 0, 0.093], ["S", "4i", 0.1696, 0, 0.5855], ["S", "4i", 0.4945, 0, 0.7438]], "relaxed_in": "r²SCAN", "starting_structure": "a calculated one from the Alexandria database"}, "ground_state": {"method": "r²SCAN", "program": "dft", "energy_above_hull_meV_per_atom": 6, "magnetic_order": "none"}, "notes_on_the_results": {"notes": ["Without the coupling, neither edge is a threefold level that lies clear of the other bands, so no split-off energy is given."]}, "run_times": {"this_property": ["r²SCAN+SOC single point with band energies (12 atoms, 36 k-points, with a search for the band edges over many further k-points): 11 s on 16 vCPUs (AMD EPYC)."]}}